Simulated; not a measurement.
{"formula": "Sc4SbTe3", "space_group": "Cmmm", "property": "relaxed structure and formation energy", "method": {"name": "r²SCAN+rVV10", "program": "dft", "known_error": "On compounds with a large volume per atom in our tests, it missed measured formation enthalpies by 0.06 eV per atom and volumes by 1.7% on average. Its competing phases and elements may have used any of our builds. Put on one zero, their energies agreed within 0.13 meV per atom in nine of ten, but about one magnetic run in fifty ended in another state."}, "notes": ["A learned potential took the relaxation's first steps, and DFT finished it. No distortion of lower symmetry was looked for, except any that an order of spins or orbitals brings, so the crystal may be unstable against one.", "The values with spin–orbit coupling rest on a further run, with no atom moved. All the others leave it out.", "The hull is built from a list of measured and predicted phases of these elements, in the same method. Most of those were relaxed by a learned potential and then loosely by DFT, which in a few left the potential's cell as it was.", "In our tests the cohesive energies of 22 transition metals missed by 0.4 eV per atom on average, and a compound carries its elements' errors in proportion.", "The states at the Fermi level are averaged over about 0.1 eV.", "A label such as Sc1 counts that element's sites, in the structure's order.", "The formation energy is relative to hcp Sc (ferromagnetic in r²SCAN+rVV10, unlike the real metal; the moments lower that metal by about 40 meV per Sc atom), rhombohedral Sb and trigonal Te."], "structure": {"cell": {"a": 8.308, "b": 11.735, "c": 4.137}, "sites": [["Sc", "4g", 0.2606, 0, 0], ["Sc", "4j", 0, 0.2563, 0.5], ["Sb", "2c", 0.5, 0, 0.5], ["Te", "2d", 0, 0, 0.5], ["Te", "4e", 0.25, 0.25, 0]], "relaxed_in": "r²SCAN+rVV10", "before_relaxation": {"source": "a calculated one from the Alexandria database", "space_group": "Cmmm", "cell": {"a": 8.355, "b": 11.792, "c": 4.16}, "sites": [["Sc", "4g", 0.2602, 0, 0], ["Sc", "4j", 0, 0.2561, 0.5], ["Sb", "2c", 0.5, 0, 0.5], ["Te", "2d", 0, 0, 0.5], ["Te", "4e", 0.25, 0.25, 0]]}}, "values": {"formation_energy_eV_per_atom": -1.275, "energy_above_hull_meV_per_atom": 49, "cohesive_energy_eV_per_atom": 4.67, "band_gap_eV": 0.0, "states_at_fermi_level_per_eV_per_atom": 0.61, "unenhanced_sommerfeld_coefficient_mJ_per_K2_per_mol_of_atoms": 1.43, "density_g_per_cm3": 5.63, "volume_Å3_per_atom": 25.21, "magnetic_order": "none", "formation_energy_with_spin_orbit_eV_per_atom": -1.268, "band_gap_with_spin_orbit_eV": 0.0, "states_at_fermi_level_with_spin_orbit_per_eV_per_atom": 0.61, "dimensions_of_bonding": 3, "is_polar": false, "nearest_neighbours_Å": {"Sc–Sb": 2.86, "Sc–Te": 2.93}, "neighbours": {"Sc1": "2 Sb at 2.87 Å and 4 Te (2 at 2.93 and 2 at 2.99 Å)", "Sc2": "1 Sb at 2.86 Å and 5 Te (4 at 2.93 and 1 at 3.01 Å)", "Sb": "6 Sc (2 at 2.86 and 4 at 2.87 Å) [octahedron]", "Te1": "6 Sc (4 at 2.99 and 2 at 3.01 Å)", "Te2": "6 Sc at 2.93 Å"}, "shortest_distances_of_other_pairs_Å": {"Sc–Sc": 3.98}, "lowest_mixture_of_other_formulas": [{"formula": "ScTe", "space_group": "P6_3/mmc", "share_of_atoms": 0.5, "formation_energy_eV_per_atom": -1.363, "structure_is_from": "the Materials Project"}, {"formula": "Sc2SbTe", "space_group": "P6_3/mmc", "share_of_atoms": 0.5, "formation_energy_eV_per_atom": -1.286, "structure_is_by_analogy": true}], "energy_above_that_mixture_meV_per_atom": 49}, "notes_on_the_results": {"notes": ["Through its 4 Te, Sc1 shares edges with 5 Sc, and corners with 10 Sc (Sc–Te–Sc 87 to 180°). Through its 5 Te, Sc2 shares edges with 8 Sc, and corners with 9 Sc (Sc–Te–Sc 87 to 180°). That count leaves out Sb.", "Another structure of this formula, one from Alexandria in space group I4/mmm, lies 2 meV per atom above the crystal, which counts as a tie, and has nearly the same volume.", "No lower state came from starting with parallel or opposed spins."]}, "run_times": {"relaxation_and_ground_state": ["The learned potential PET-MAD, first guess at the structure, which DFT may not use (8 atoms): 15 s on 4 vCPUs (AMD EPYC).", "r²SCAN+rVV10 single point, 7 runs (8 atoms): from 8 s (144 k-points, light settings) to 19 s (432 k-points) on 4 vCPUs (AMD EPYC), summing to 95 s.", "r²SCAN+rVV10 single point, 4 runs (spin-polarised, light settings): from 9 s to 12 s (both of those: 16 atoms, 72 k-points) on 16 vCPUs (AMD EPYC), summing to 43 s.", "r²SCAN+rVV10 relaxation (8 atoms, 225 k-points, 5 steps): 11 s on 16 vCPUs (AMD EPYC).", "r²SCAN+rVV10 single point with band energies (8 atoms, 240 k-points, bands at 185 k-points): 11 s on 16 vCPUs (AMD EPYC).", "r²SCAN+rVV10 single point with density of states (8 atoms, 96 k-points, 768-point k-mesh for the density of states): 8 s on 16 vCPUs (AMD EPYC).", "r²SCAN+rVV10+SOC single point with density of states (8 atoms, 96 k-points, 768-point k-mesh for the density of states): 24 s on 16 vCPUs (AMD EPYC).", "Together these used 33 vCPU-minutes."]}}